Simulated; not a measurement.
{"formula": "TmCu4Al8", "space_group": "I4/mmm", "property": "plasma frequency and Fermi velocity", "method": {"name": "r²SCAN", "program": "Our DFT code and BoltzTraP2 26.3.1", "known_error": "In our tests on 28 metals, its plasma frequencies missed the measured ones by 13% in the median and were mostly too high, most of all in the magnets Fe and FeSn, at 1.7 and 2.6 times the measured."}, "notes": ["BoltzTraP2 interpolated the bands from 5019 irreducible k-points. The sums over the Fermi surface are at 300 K, without spin–orbit coupling. The plasma frequency is Drude's, unscreened. All electrons are taken to have one mean free path λ, which isn't calculated. Correlations that make electrons heavier are left out.", "The remaining notes are on the crystal's structure and ground state.", "Tm is calculated as trivalent, with its 4f electrons held in the core, so their moment and levels are left out. Its PAW file is pslibrary's, regenerated with an added f projector that was set by agreement with VASP."], "structure": {"cell": {"a": 8.72, "c": 5.073}, "sites": [["Tm", "2a", 0, 0, 0], ["Cu", "8f", 0.25, 0.25, 0.25], ["Al", "8i", 0.3478, 0, 0], ["Al", "8j", 0.2817, 0.5, 0]], "relaxed_in": "r²SCAN", "starting_structure": "a calculated one from the Materials Project"}, "values": {"plasma_frequency_eV": 4.49, "rms_fermi_velocity_1e5_m_per_s": 6.78, "resistivity_times_mean_free_path_1e-16_ohm_m2": 17.3, "lowest_plasma_frequency_eV": 4.44, "highest_plasma_frequency_eV": 4.59, "resistivity_times_mean_free_path_along_best_axis_1e-16_ohm_m2": 16.3, "resistivity_times_mean_free_path_along_worst_axis_1e-16_ohm_m2": 17.9}, "ground_state": {"method": "r²SCAN", "program": "our DFT code", "energy_above_hull_meV_per_atom": 0, "magnetic_order_without_4f_moments": "none"}, "notes_on_the_results": {"notes": ["The plasma frequency is 4.44 eV in the ab plane and 4.59 along c, with a root mean square of 4.49. On their own k-mesh, these sums have 0.25 states per eV and atom at the Fermi level.", "The resistivity times λ is 17.9 × 10⁻¹⁶ Ω m² in the ab plane and 16.3 along c, with a harmonic mean of 17.3."]}, "run_times": {"this_property": ["Our DFT code, r²SCAN single point with band energies (13 atoms, 256 k-points, bands at 51 k-points): 16 s on 4 vCPUs (AMD EPYC).", "Our DFT code, r²SCAN single point with band energies, 15 runs (13 atoms, 256 k-points): from 10 s (bands at 120 k-points) to 28 s (bands at 882 k-points) on 16 vCPUs (AMD EPYC), summing to 4.9 min.", "BoltzTraP2, band interpolation and Boltzmann transport, 5 runs (13 atoms, 6 bands): from 7 s (51 irreducible k-points) to 21 s (1,765 irreducible k-points) on 4 vCPUs (AMD EPYC), summing to 58 s.", "BoltzTraP2, band interpolation and Boltzmann transport (13 atoms, 6 bands, 5,019 irreducible k-points): 2.0 min on 32 vCPUs (AMD EPYC).", "Together these used 2.5 vCPU-hours."]}}